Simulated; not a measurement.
{"formula": "Na2LiRhH4", "space_group": "Cmcm", "property": "Bader charges", "method": {"name": "r²SCAN, with Bader's analysis of the density", "program": "our DFT code", "known_error": "In our tests on over 100 crystals, our DFT code's and VASP's mean charges of an element differed by 0.01 e in the median, and by about 0.3 e at most, in perchlorates, where our DFT code's match a calculation with all the electrons."}, "notes": ["A Bader charge is not an oxidation state: in a salt it's usually smaller, and in an alloy it also counts how the atoms share the space.", "Our own script averages the atoms' charges, and gives any maximum of the density on a bond between two like atoms of a non-metal or metalloid to those atoms."], "values": {"mean_charges_e": {"Na": 0.82, "Li": 0.88, "Rh": -0.51, "H": -0.5}, "mean_basin_volumes_Å3": {"Na": 9.4, "Li": 4.0, "Rh": 28.2, "H": 11.3}}, "structure": {"cell": {"a": 4.273, "b": 9.109, "c": 9.888}, "sites": [["Na", "8f", 0, 0.1642, 0.0773], ["Li", "4c", 0, 0.4816, 0.25], ["Rh", "4c", 0, 0.7945, 0.25], ["H", "8f", 0, 0.0738, 0.6356], ["H", "8f", 0, 0.3363, 0.6301]], "relaxed_in": "r²SCAN", "starting_structure": "a calculated one, made by putting other elements into a structure from the Materials Project or the Crystallography Open Database and relaxing it with the learned potential PET-OMat"}, "ground_state": {"method": "r²SCAN", "program": "our DFT code", "energy_above_hull_meV_per_atom": 25, "magnetic_order": "none"}, "notes_on_the_results": {"notes": ["The remaining notes are on the crystal's structure and ground state.", "At its size, the gap in r²SCAN is typically 20 to 40% too narrow, by our tests, and can be under half the real one."]}, "run_times": {"this_property": ["Our DFT code, r²SCAN single point with Bader charges (16 atoms, 192 k-points): 18 s on 4 vCPUs (Intel Xeon)."]}}